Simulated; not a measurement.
{"formula": "In2Te3", "space_group": "Imm2", "property": "relaxed structure and ground state", "method": {"name": "LDA", "program": "dft", "in_general": "The crystal is relaxed with density functional theory in a plane-wave PAW code, using LDA, the local density approximation, with spin. DFT starts from a learned potential's guess (PET-MAD or PET-OMat) where that lies near the starting structure, and from the starting structure too where the guess goes far. A few collinear magnetic orders are tried wherever a moment survives, and the relaxation keeps the starting symmetry unless such an order lowers it. All this is at 0 K, for perfectly ordered crystals, without zero-point energy, spin–orbit coupling, a Hubbard U or long-range dispersion forces.", "caveats": ["Spin–orbit coupling, which is left out, may narrow or close this gap. In our tests on 257 tellurides, pooled over methods from PBE and r²SCAN to hybrids and G₀W₀, it took 0.2 eV off the gap in the median, and up to 0.6.", "Its PAW files were made for PBE, and in tests two programs' LDA formation energies typically differed by 0.01 eV per atom, and by 0.02 in oxides.", "The real crystal is zinc blende with a third of its In sites empty, at random or in a large superstructure. This is a small ordered model of it, in Imm2."]}, "structure": {"cell": {"a": 4.316, "b": 12.88, "c": 6.064}, "sites": [["In", "4d", 0, 0.1605, 0], ["Te", "2a", 0, 0, 0.2918], ["Te", "4d", 0, 0.3559, 0.2015]], "relaxed_in": "LDA", "starting_structure": "a calculated one from the Materials Project", "before_relaxation": {"space_group": "Imm2", "cell": {"a": 4.474, "b": 13.414, "c": 6.449}, "sites": [["In", "4d", 0, 0.1613, 0], ["Te", "2a", 0, 0, 0.2669], ["Te", "4d", 0, 0.3476, 0.2166]]}}, "values": {"volume_Å3_per_atom": 33.71, "density_g_per_cm3": 6.03, "formation_energy_eV_per_atom": -0.245, "band_gap_eV": 0.08, "least_direct_gap_eV": 0.1, "magnetic_order": "none"}, "notes_on_the_results": {"notes": ["Relaxed In₂Te₃: space group Imm2, 5 atoms in the primitive cell, 33.71 Å³ per atom, 6.03 g/cm³", "Neighbours: In has 4 Te (1 at 2.72, 1 at 2.80 and 2 at 2.82 Å) [InTe₄ tetrahedron, angles 100 to 114°]. Te1 has 2 In at 2.72 Å (99° apart). Te2 has 3 In (1 at 2.80 and 2 at 2.82 Å).", "Formation energy: −0.245 eV per atom, from tetragonal In (space group I4/mmm) and trigonal Te (space group P3_121).", "Magnetism: no moments survive from a start with parallel spins.", "Band gap (LDA): 0.08 eV, indirect, from the zone-boundary point k = (0, 1, 0) to Γ. The least direct gap is 0.10 eV, at Γ. Spin–orbit coupling, which is left out, may narrow or close this gap. In our tests on 257 tellurides, pooled over methods from PBE and r²SCAN to hybrids and G₀W₀, it took 0.2 eV off the gap in the median, and up to 0.6. Here k is in the reciprocal axes of the conventional cell."]}, "run_times": {"this_calculation": ["The learned potential PET-MAD, first guess at the structure, which DFT may not use (5 atoms): 16 s on 4 vCPUs (AMD EPYC).", "LDA single point, 4 runs (5 atoms): from 4 s (192 k-points, light settings) to 24 s (48 k-points, spin-polarised) on 4 vCPUs (Intel Xeon), summing to 49 s.", "LDA relaxation, 2 runs (5 atoms): 47 s (120 k-points, 9 steps) and 63 s (240 k-points, 2 steps) on 4 vCPUs (Intel Xeon).", "LDA single point with band energies, 2 runs (5 atoms, 243 k-points): 24 s (bands at 220 k-points) and 27 s (bands at 22 k-points) on 4 vCPUs.", "Together these used 15 vCPU-minutes."]}}